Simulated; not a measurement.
{"formula": "RbBiCr2O8", "space_group": "Pnna", "property": "relaxed structure and formation energy", "method": {"name": "r²SCAN", "program": "dft", "known_error": "On oxides and halides in our tests, it missed measured formation enthalpies by 0.07 eV per atom and volumes by 1% on average. Its competing phases and elements may have used any of our builds. Put on one zero, their energies agreed within 0.13 meV per atom in nine of ten, but about one magnetic run in fifty ended in another state."}, "notes": ["The values with spin–orbit coupling rest on a further run, with no atom moved. All the others leave it out. In our tests on four compounds of Pb, formation energies lay 0.12 eV per atom below measured enthalpies on average without the coupling, and 0.03 below with it.", "The hull is built from a list of measured and predicted phases of these elements, in the same method. Most of those were relaxed by a learned potential and then loosely by DFT, which in a few left the potential's cell as it was.", "In our tests the cohesive energies of 22 transition metals missed by 0.4 eV per atom on average, and a compound carries its elements' errors in proportion.", "Without spin–orbit coupling, which lowers free atoms of Tl, Pb, Bi and Po, the cohesive energy is too high.", "A label such as O1 counts that element's sites, in the structure's order.", "With spin–orbit coupling a gap in r²SCAN is usually too narrow, so it needn't be nearer the real one than the gap without."], "caution": "Some of these results are doubtful; see the notes after them.", "structure": {"cell": {"a": 10.056, "b": 13.079, "c": 5.707}, "sites": [["Rb", "4d", 0.0797, 0.25, 0.25], ["Bi", "4c", 0.25, 0, 0.7067], ["Cr", "8e", 0.0846, 0.5849, 0.2668], ["O", "8e", 0.0752, 0.1138, 0.7919], ["O", "8e", 0.0993, 0.0324, 0.315], ["O", "8e", 0.1547, 0.6531, 0.0633], ["O", "8e", 0.1597, 0.6007, 0.5278]], "relaxed_in": "r²SCAN", "before_relaxation": {"source": "a measured one from the Crystallography Open Database", "space_group": "Pnna", "cell": {"a": 10.076, "b": 13.001, "c": 5.774}, "sites": [["Rb", "4d", 0.0792, 0.25, 0.25], ["Bi", "4c", 0.25, 0, 0.7237], ["Cr", "8e", 0.085, 0.5875, 0.2571], ["O", "8e", 0.0765, 0.1169, 0.7907], ["O", "8e", 0.0963, 0.0308, 0.3108], ["O", "8e", 0.1537, 0.6587, 0.0608], ["O", "8e", 0.1609, 0.6021, 0.5297]]}}, "values": {"formation_energy_eV_per_atom": -1.856, "energy_above_hull_meV_per_atom": 0, "cohesive_energy_eV_per_atom": 4.58, "band_gap_eV": 2.52, "gap_is_direct": true, "least_direct_gap_eV": 2.52, "density_g_per_cm3": 4.66, "volume_Å3_per_atom": 15.64, "magnetic_order": "none", "formation_energy_with_spin_orbit_eV_per_atom": -1.812, "band_gap_with_spin_orbit_eV": 2.36, "least_direct_gap_with_spin_orbit_eV": 2.36, "dimensions_of_bonding": 3, "is_polar": false, "nearest_neighbours_Å": {"Cr–O": 1.61, "Bi–O": 2.2, "Rb–O": 2.88}, "neighbours": {"Rb": "14 O at 2.88 to 3.63 Å", "Bi": "8 O (4 at 2.20 to 2.35 and 4 at 2.70 to 2.73 Å)", "Cr": "4 O at 1.61 to 1.68 Å [CrO₄ tetrahedron]", "O1": "1 Cr at 1.66 Å, 1 Bi at 2.35 Å (Cr–O–Bi 124°) and 2 Rb at 3.16 and 3.57 Å", "O2": "1 Cr at 1.61 Å, 1 Bi at 2.73 Å and 1 Rb at 2.88 Å", "O3": "1 Cr at 1.63 Å, 1 Bi at 2.70 Å (Cr–O–Bi 99°) and 2 Rb at 3.14 and 3.22 Å", "O4": "1 Cr at 1.68 Å, 1 Bi at 2.20 Å (Cr–O–Bi 136°) and 1 Rb at 3.35 Å"}, "shortest_distances_of_other_pairs_Å": {"Bi–Cr": 3.36, "Cr–Cr": 3.86, "Rb–Cr": 3.87}, "lowest_mixture_of_other_formulas": [{"formula": "Rb2Cr2O7", "space_group": "C2/c", "share_of_atoms": 0.458, "formation_energy_eV_per_atom": -2.033, "structure_is_from": "the Materials Project"}, {"formula": "Bi2Cr4O15", "space_group": "P-1", "share_of_atoms": 0.35, "formation_energy_eV_per_atom": -1.683}, {"formula": "Bi6Cr2O15", "space_group": "Ccc2", "share_of_atoms": 0.192, "formation_energy_eV_per_atom": -1.559, "structure_is_from": "the Materials Project"}], "energy_above_that_mixture_meV_per_atom": -37}, "measured": ["Measured at 293 K: a = 10.076 Å, b = 13.001 Å and c = 5.774 Å (Revue de Chimie Minerale 21, 732, 1984; COD 1518061). The relaxed volume is 0.8% smaller. In the measured cell, the relaxed fractional coordinates put every atom within 0.10 Å of its measured place.", "Measured: volume 15.76 Å³/atom (293 K, diffraction)."], "notes_on_the_results": {"notes": ["DFT reaches this structure both by itself and after a learned potential has taken the relaxation's first steps. No distortion of lower symmetry was looked for, except any that an order of spins or orbitals brings, so the crystal may be unstable against one.", "Through its 8 O, Bi shares edges with 2 Cr, and corners with 4 Cr. Through its 4 O, Cr shares an edge with 1 Bi, and corners with 2 Bi. That count leaves out Rb.", "The formation energy is relative to bcc Rb, rhombohedral Bi, antiferromagnetic bcc Cr and O₂ molecules.", "Another structure of this formula, one built by analogy with a form of RbInCr₂O₈, in space group C2/m, lies 22 meV per atom above the crystal.", "The relaxed crystal is itself among the listed phases, one from the Materials Project, and the Materials Project or the COD lists a sample in its space group.", "No moments survive from a start with parallel spins.", "The band gap is direct, at Γ.", "Its band edges weren't searched for again with spin–orbit coupling, so its gap with that may be too wide.", "Without spin–orbit coupling, a wide gap in r²SCAN of an oxide of Bi is typically within about 10% of the measured edge of absorption."]}, "run_times": {"relaxation_and_ground_state": ["The learned potential PET-OMat, first guess at the structure, which DFT may not use (48 atoms): 18 s on 4 vCPUs (AMD EPYC).", "r²SCAN single point, 3 runs (48 atoms): from 19 s (60 k-points) to 22 s (16 k-points, spin-polarised) on 16 vCPUs (AMD EPYC), summing to 61 s.", "r²SCAN single point (48 atoms, 8 k-points): 22 s on 4 vCPUs (AMD EPYC).", "r²SCAN relaxation, 2 runs (48 atoms): 19 s (8 k-points, 10 steps) and 21 s (16 k-points, 8 steps) on 16 vCPUs (AMD EPYC).", "r²SCAN single point with band energies, 2 runs (48 atoms, 16 k-points): 14 s (bands at 4 k-points) and 22 s (bands at 23 k-points) on 16 vCPUs (AMD EPYC).", "r²SCAN+SOC single point with band energies (48 atoms, 8 k-points, bands at 11 k-points): 31 s on 16 vCPUs (AMD EPYC).", "Together these used 47 vCPU-minutes."]}}